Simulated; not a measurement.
{"property": "formation energy and charge levels of a defect in a 2D semiconductor or insulator", "host": "monolayer MoS₂ (2H) under 2% biaxial compression", "formula": "MoS2", "defect": "N on a site of S", "symbol": "N_S", "series": ["Atoms on a site of S, in monolayer MoS₂ under 2% biaxial compression, with what is put in changing", "N_S in monolayer MoS₂, with the biaxial strain changing"], "method": "Plane-wave PAW DFT in our DFT code, on a free-standing monolayer that repeats only in its plane, with no symmetry and no vibrations. r²SCAN+rVV10 made 56 rough relaxations in a cell of 48 sites at one k-point, from different sites, remade bonds, random moves and net spins, and from the lowest neutral shapes among 120 relaxations in the learned potential PET-MAD and in another. r²SCAN+rVV10 relaxed the lowest few at each charge in the main cell of 108 sites at Γ, and HSE06, which has no dispersion here, relaxed the lowest few of those, and each charge's shape at the next. r²SCAN+rVV10 also tried HSE06's lowest. rev-vdW-DF2 relaxed only r²SCAN+rVV10's lowest, or failing that HSE06's. Each of these three functionals has its own lattice, which is strained and held. Forces were brought under 0.025 eV/Å. The charges from −2 to +2 were tried. The screened hybrid is a single point on HSE06's structure. It is r²SCAN with a share of exact exchange that follows the sheet's calculated screening, from 6% at short range to 100% at long range. Spin–orbit coupling is only in the values that name it, which are single points with any moment along the normal. Each listed charge's lowest state in the main cell was tested by our DFT code's search for lower electronic states. A charged cell is corrected to a lone defect by our own form of the dielectric-slab correction (after Komsa and others, Phys. Rev. X 4, 031044), with r²SCAN+rVV10's static polarisabilities and the far atoms' potentials.", "lab_check_and_known_error": "This kind missed its lab check for levels, sites and ionisation energies, and passed it for the type of doping. The levels were measured by tunnelling in Mo and W dichalcogenides on substrates, while these sheets are free, and are themselves uncertain by 0.1 to 0.35 eV. With spin–orbit shifts added, HSE06's one-electron levels missed 21 measured depths by 0.30 eV on average (14% of the gap, against a mark of 10%), mostly by being shallower, and ordered 87% of clearly different pairs rightly. Its charge transition levels missed 12 by 0.29 eV (15%), the screened hybrid's by 0.27 (14%), and both ordered only 55% rightly. HSE06 had the measured type of doping in 24 of 26 cases, and the site, shape or spin in 10 of 14, some of them measured on thicker crystals, and two hosts' ionisation energies missed by 3% on average. Before doubtful measurements were set aside those were 25 of 29, 10 of 15 and, for three hosts, 6%. No formation energy was checked against a measurement. In r²SCAN+rVV10, and mostly in Mo and W dichalcogenides, a cell about twice as large moved formation energies and levels by 0.02 eV on average (under 1% of the mean energy or gap), though a shallow carrier's can move by 0.2. In that functional VASP repeated 49 formation energies to 0.02 eV on average (0.7% of their mean size), and 99 levels to under 0.01 eV (0.3% of the gap). In 59 cases from across this kind, a search with three times the starts found an HSE06 state that was over 0.1 eV lower (4% of a typical gap) at 10 of 195 charges, by up to 0.85 eV, though at none in a Mo or W dichalcogenide.", "definitions": "A defect counts as named while its guests stay near their sites and no other atom leaves its own by most of a bond. Other defects of the same atoms, such as swaps, weren't searched in full. Charge transition levels are thermodynamic, between the lowest shapes and spins found at each charge, and include the weakly screened energy of charging a sheet in vacuum. Of the band gaps, only the screened hybrid's and G₀W₀'s have that energy too, so a level just beyond another method's edge (a negative depth) can be inside a free sheet's gap. The screened hybrid's depths can be a few tenths of an eV too large, as its gap is mostly wider than G₀W₀'s and lacks spin–orbit coupling. A substrate or a dielectric would narrow the gap, and make donors and acceptors shallower. A carrier spreads over the cell if its mean weight on the outer half of the atoms is over 60% of that on all. A charge that is only such a carrier isn't counted, and a method that doesn't hold a charge has no value for its levels. A defect that is positive at mid-gap acts as a donor, and one that is negative as an acceptor, while a neutral one may still be a deep trap. There two charges are given where a level lies within 0.1 eV, and a neutral defect's spread carrier counts as given up. The screening length is 2π times the in-plane polarisability. One-electron levels are Kohn–Sham eigenvalues above that method's valence band, aligned by the far atoms with no charge correction. They're among the ten bands on either side of the last filled one, less those that spread over the cell. Without spin or spin–orbit coupling each holds two electrons. HSE06's solid reservoirs have r²SCAN+rVV10's cells, which are scaled to its own minimum unless they hold layers, chains or molecules. In a limit that is rich in one of the host's elements, the monolayer sets the other's, and no further compound is considered. A method in which the monolayer is unstable against its elements has no such limits. Heights count from the bent sheet, and nearest atoms are in Å from the defect's middle, with z along the normal. Moments are Hirshfeld's. A small v is a vacancy.", "notes": ["At the charge +2, r²SCAN+rVV10 didn't hold a further hole at the defect.", "At the charge -2, r²SCAN+rVV10 didn't hold a further electron at the defect.", "In the screened hybrid the charge +1 is stable over less than 0.15 eV, which is within the method's error."], "host_values": {"lattice_constants_Å": {"HSE06": [3.087], "r²SCAN+rVV10": [3.109], "rev-vdW-DF2": [3.107]}, "bonds_in_HSE06_Å": {"Mo–S": [2.37]}, "band_gap_eV": {"HSE06": 2.5, "screened hybrid": 3.01, "r²SCAN+rVV10": 2.03, "rev-vdW-DF2": 1.81, "r²SCAN+rVV10 with spin–orbit coupling": 1.92}, "valence_band_from_the_vacuum_eV": {"HSE06": -6.28, "screened hybrid": -6.58, "r²SCAN+rVV10": -6.1, "rev-vdW-DF2": -6.07, "r²SCAN+rVV10 with spin–orbit coupling": -6.03}, "static_screening_length_in_r²SCAN+rVV10_Å": 41.1, "formation_energy_eV_per_formula_unit": {"HSE06": -2.88, "r²SCAN+rVV10": -2.73, "rev-vdW-DF2": -2.64}}, "formation_energy_when_neutral_eV": {"from N₂ gas and α-S": {"HSE06": 2.12, "r²SCAN+rVV10": 1.75, "rev-vdW-DF2": 1.7}, "on the two limits": "They are lower bounds, since a guest's own compounds with the host's elements may form first, which can raise them by several eV.", "Mo-rich, with N from N₂ gas": {"HSE06": 0.68, "r²SCAN+rVV10": 0.38, "rev-vdW-DF2": 0.39}, "S-rich, with N from N₂ gas": {"HSE06": 2.12, "r²SCAN+rVV10": 1.75, "rev-vdW-DF2": 1.7}}, "charge_with_the_Fermi_level_at_mid_gap": {"HSE06": "-1", "screened hybrid": "-1", "r²SCAN+rVV10": "-1", "rev-vdW-DF2": "-1"}, "charges_stable_within_the_gap": {"HSE06": [0, -1], "screened hybrid": [1, 0, -1]}, "charge_transition_levels": [{"transition": "(+1/0)", "from_the_vacuum_eV": {"HSE06": -6.49, "screened hybrid": -6.47, "r²SCAN+rVV10": -6.36, "rev-vdW-DF2": -6.34, "r²SCAN+rVV10 with spin–orbit coupling": -6.35}, "above_the_valence_band_eV": {"HSE06": -0.21, "screened hybrid": 0.1, "r²SCAN+rVV10": -0.25, "rev-vdW-DF2": -0.28, "r²SCAN+rVV10 with spin–orbit coupling": -0.32}, "below_the_conduction_band_eV": {"HSE06": 2.71, "screened hybrid": 2.91, "r²SCAN+rVV10": 2.28, "rev-vdW-DF2": 2.09, "r²SCAN+rVV10 with spin–orbit coupling": 2.25}}, {"transition": "(0/-1)", "from_the_vacuum_eV": {"HSE06": -5.25, "screened hybrid": -5.27, "r²SCAN+rVV10": -5.24, "rev-vdW-DF2": -5.29, "r²SCAN+rVV10 with spin–orbit coupling": -5.24}, "above_the_valence_band_eV": {"HSE06": 1.03, "screened hybrid": 1.31, "r²SCAN+rVV10": 0.86, "rev-vdW-DF2": 0.77, "r²SCAN+rVV10 with spin–orbit coupling": 0.79}, "below_the_conduction_band_eV": {"HSE06": 1.47, "screened hybrid": 1.7, "r²SCAN+rVV10": 1.17, "rev-vdW-DF2": 1.04, "r²SCAN+rVV10 with spin–orbit coupling": 1.13}}], "agreement_of_the_methods": "HSE06, r²SCAN+rVV10 and rev-vdW-DF2 agree on the sign of the formation energy from the elements, and span 0.42 eV, or 20% of the largest. HSE06, screened hybrid, r²SCAN+rVV10 and rev-vdW-DF2 agree on its charge at mid-gap. From the vacuum, the 4 functionals' (+1/0) levels span 0.15 eV, or 6% of HSE06's gap. From the vacuum, the 4 functionals' (0/-1) levels span 0.05 eV, or 2% of HSE06's gap.", "states": [{"charge": 1, "method": "HSE06", "net_spin_μB": 0, "structure": "One N lies 0.69 Å inwards from a site of S, with 3 Mo at 1.95 Å.", "Bader_charges_e": ["N -1.09"], "one_electron_levels_in_the_gap_eV": {"HSE06": ["0.42: empty, 46% on Mo, 35% on S, 18% on N"], "r²SCAN+rVV10 with spin–orbit coupling": ["0.09 (×2): empty"]}, "charge_correction_eV": 0.78, "nearest_atoms": ["N 0.00 0.00 0.81", "Mo 0.00 -1.72 -0.10", "Mo 1.49 0.86 -0.10", "Mo -1.49 0.86 -0.10", "S 0.00 0.00 -1.81", "S -1.52 2.64 1.50", "S -3.04 -0.01 1.50", "S 1.53 -2.63 1.50", "S -1.53 -2.63 1.50", "S 3.05 -0.01 1.50", "S 1.52 2.64 1.50", "Mo 3.10 -1.79 -0.04", "Mo 0.00 3.58 -0.04", "Mo -3.10 -1.79 -0.04"]}, {"charge": 0, "method": "HSE06", "net_spin_μB": 1, "structure": "One N lies 0.63 Å inwards from a site of S, with 3 Mo at 1.98 Å.", "largest_moments_μB": ["N 0.39", "Mo 0.05", "Mo 0.05", "Mo 0.05", "Mo 0.05", "Mo 0.05", "Mo 0.05"], "Bader_charges_e": ["N -1.09"], "one_electron_levels_in_the_gap_eV": {"HSE06": ["0.93: down, empty, 40% on Mo, 34% on S, 26% on N"], "r²SCAN+rVV10 with spin–orbit coupling": ["0.46: empty"]}, "nearest_atoms": ["N 0.00 0.00 0.87", "Mo 0.00 -1.72 -0.11", "Mo -1.49 0.86 -0.11", "Mo 1.49 0.86 -0.11", "S 0.00 0.00 -1.79", "S -1.51 2.62 1.51", "S 1.51 -2.62 1.51", "S 1.51 2.62 1.51", "S -3.03 0.00 1.51", "S -1.51 -2.62 1.51", "S 3.03 0.00 1.51"]}, {"charge": -1, "method": "HSE06", "net_spin_μB": 0, "structure": "One N lies 0.57 Å inwards from a site of S, with 3 Mo at 1.99 Å.", "Bader_charges_e": ["N -1.17"], "one_electron_levels_in_the_gap_eV": {"HSE06": ["0.41: filled, 45% on Mo, 33% on S, 23% on N"], "r²SCAN+rVV10 with spin–orbit coupling": ["0.40 (×2): filled"]}, "charge_correction_eV": 0.8, "nearest_atoms": ["N 0.00 0.00 0.93", "Mo 0.00 -1.69 -0.11", "Mo 1.47 0.85 -0.11", "Mo -1.47 0.85 -0.11", "S 0.00 0.00 -1.81", "S -1.51 2.60 1.51", "S 1.50 -2.61 1.51", "S 3.01 0.01 1.51", "S 1.51 2.60 1.51", "S -3.01 0.01 1.51", "S -1.50 -2.61 1.51"]}], "run_times": ["r²SCAN+rVV10 single point in our DFT code (48 atoms): 12 s on 4 vCPUs (AMD EPYC).", "r²SCAN+rVV10 rough relaxations of the search, up to eight in turn, in our DFT code, 14 runs (48 atoms): 30 to 2,208 s each on 4 vCPUs (AMD EPYC, Intel Xeon).", "relaxations with a learned potential, and not DFT (48 atoms): 2 s on one shared H100.", "relaxations with the learned potential PET-MAD, and not DFT (48 atoms): 80 s on 16 vCPUs (Intel Xeon).", "r²SCAN+rVV10 single point in our DFT code, 5 runs (108 atoms): 33 to 204 s each on 16 vCPUs (AMD EPYC, Intel Xeon).", "r²SCAN+rVV10 relaxation in our DFT code, 5 runs (108 atoms): 53 to 348 s each on 16 vCPUs (AMD EPYC, AMD EPYC 9755, Intel Xeon).", "HSE06 single point in our DFT code (108 atoms): 137 s on 16 vCPUs (AMD EPYC).", "HSE06 relaxation in our DFT code, 3 runs (108 atoms): 113 to 264 s each on 16 vCPUs (AMD EPYC, Intel Xeon).", "HSE06 relaxation in our DFT code, 2 runs (108 atoms): 19 to 23 s each on one H100.", "HSE06 search for a lower electronic state in our DFT code, 3 runs (108 atoms): 44 to 48 s each on one H100.", "r²SCAN+rVV10 search for a lower electronic state in our DFT code, 3 runs (108 atoms): 146 to 2,105 s each on 16 vCPUs (AMD EPYC, Intel Xeon).", "screened hybrid single point in our DFT code (108 atoms): 1,983 s on 16 vCPUs (Intel Xeon).", "screened hybrid single point with a search for a lower electronic state in our DFT code, 3 runs (108 atoms): 35 to 73 s each on one H100.", "rev-vdW-DF2 single point in our DFT code (108 atoms): 53 s on 16 vCPUs (Intel Xeon).", "rev-vdW-DF2 relaxation with a search for a lower electronic state in our DFT code, 3 runs (108 atoms): 90 to 176 s each on 16 vCPUs (Intel Xeon).", "r²SCAN+rVV10 spin–orbit single point in our DFT code (108 atoms): 14 s on one H100.", "r²SCAN+rVV10 spin–orbit single point with a search for a lower electronic state in our DFT code, 3 runs (108 atoms): 19 to 30 s each on one H100."]}